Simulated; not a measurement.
{"formula": "BaInMoF6", "space_group": "P-3", "property": "magnetic ground state among collinear orders", "method": {"name": "r²SCAN+U (U = 2.7 eV on Mo)", "program": "dft", "known_error": "On oxides and halides with a U in our tests, it told rightly whether a magnet has a net moment or is an antiferromagnet in 158 of 184, missed measured ordered moments by 0.3 μB on average, and gave an order to 10 of 11 that really have none. Its competing phases and elements may have used one too. Put on one zero, their energies agreed within 0.13 meV per atom in nine of ten, but about one magnetic run in fifty ended in another state."}, "notes": ["The moments are spins alone, and a site's is that within a sphere whose radius is about 0.4 of its atom's shortest bond. That holds only a third to three quarters of a 4d or 5d ion's spin.", "A label such as F1 counts that element's sites, in the structure's order.", "The gap in r²SCAN+U may be too narrow, but a U on Mo or W can also open a gap in a crystal that is really a metal."], "caution": "Some of these results are doubtful; see the notes after them.", "structure": {"cell": {"a": 6.639, "c": 8.344}, "sites": [["Ba", "2d", "1/3", "2/3", 0.1918], ["In", "1a", 0, 0, 0], ["In", "1b", 0, 0, 0.5], ["Mo", "2d", "1/3", "2/3", 0.749], ["F", "6g", 0.0422, 0.3982, 0.6405], ["F", "6g", 0.0895, 0.6812, 0.8955]], "relaxed_in": "r²SCAN+U (U = 2.7 eV on Mo)", "starting_structure": "a calculated one from the Alexandria database"}, "values": {"magnetic_order": "antiferromagnetic", "kind_of_order_is_decided_in_this_method": false, "net_moment_μB_per_formula_unit": 0.0, "site_moments_μB": {"Mo": [1.74, -1.74], "F1": [0.03, -0.03]}}, "ground_state": {"method": "r²SCAN+U", "program": "dft", "energy_above_hull_meV_per_atom": 111}, "notes_on_the_results": {"notes": ["The lowest orders that were compared lie within 1 meV per magnetic atom of each other, so in this method the crystal would order only below about 10 K, if at all, unless other pairs of spins couple more strongly.", "The crystal's relaxation began in space group P-31c with 18 atoms in the primitive cell, and didn't keep that symmetry.", "The lowest calculated mixture of competing phases rests on the fitted energy of Mo, with which that metal's compounds are usually off by 0.1 eV for each of its atoms, and seldom by over 0.3. Alloys and other metal-rich compounds of Mo are left out in r²SCAN+U, and one of them might lower the mixture.", "The magnetic order is undecided, since the lowest states are too close to rank with confidence. One of them has a net moment of 3.0 μB per formula unit, and the values are for another. Spins are opposed in all of the Mo–Mo pairs at 5.65 Å and in all at 5.68 Å. The spins form alternating (001) layers, 4.2 Å apart.", "This is the lowest state found from 17 collinear starts. With the two compared states relaxed and with the full k-points, this state lies 0.2 meV per Mo below parallel spins. The gap depends on the order: in r²SCAN+U and on the same k-points, another state, with a net moment of 3.0 μB per formula unit, has a gap that is 0.16 eV narrower.", "Parallel spins gain 49 meV per Mo by a distortion that changes the crystal's symmetry, to which an opposed order led, and the comparison allows for that."]}}